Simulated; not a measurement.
{"formula": "Tl2PdBrCl3", "space_group": "Amm2", "property": "refractive index and optical absorption", "method": {"name": "r²SCAN+rVV10 by independent particles, moved to HSE06's gap, without excitons, local fields, phonons or spin–orbit coupling", "program": "dft", "known_error": "In our tests on 54 crystals with direct gaps over 1.2 eV, it missed the refractive index measured below the gap by 3% on average, while Abbe numbers were about a quarter too high, and absorption near the edge was often only half the measured."}, "notes": ["If p, d or f levels of Tl form a band edge, spin–orbit coupling mixes them, which can brighten a weak or forbidden transition, though not one that parity forbids, and can shrink the spread between polarisations.", "The onsets share the error of HSE06's gap. We have no test on such crystals, and in our tests on nine compounds of Pd, Pt or Ir without moments, none an oxide, fluoride or chloride, HSE06 missed the measured gap by 0.3 eV on average, either way.", "In our tests on five halides of Tl or Pb, HSE06's gap with the coupling was 0.4 to 1.0 eV narrower than the measured one.", "Coordinates of k are in the reciprocal axes of the conventional cell."], "caution": "Some of these results are doubtful; see the notes after them.", "structure": {"cell": {"a": 4.167, "b": 10.334, "c": 9.893}, "sites": [["Tl", "4d", 0, 0.2417, 0], ["Pd", "2b", 0.5, 0, 0.2513], ["Br", "2b", 0.5, 0, 0.498], ["Cl", "2b", 0.5, 0, 0.0157], ["Cl", "4e", 0.5, 0.2239, 0.2508]], "relaxed_in": "r²SCAN+rVV10", "starting_structure": "a calculated one from the Open Quantum Materials Database"}, "values": {"refractive_index_at_long_wavelengths": 2.04, "electronic_permittivity": 4.16, "refractive_index_at_589_nm": 2.12, "refractive_index_at_589_nm_by_polarisation": {"along a": 1.99, "along b": 2.18, "along c": 2.18}, "birefringence_at_long_wavelengths": 0.155, "birefringence_at_589_nm": 0.19, "abbe_number": null, "onset_of_direct_absorption_at_1_per_μm_eV": 3.51, "onset_above_band_gap_eV": 1.78, "onset_of_direct_absorption_at_10_per_μm_eV": 4.08, "direct_absorption_at_589_nm_per_μm": 0, "efficiency_of_an_ideal_solar_cell_0.5_μm_thick_by_direct_absorption_percent": 2.6}, "ground_state": {"method": "r²SCAN+rVV10", "program": "dft", "energy_above_hull_meV_per_atom": 12, "magnetic_order": "none"}, "notes_on_the_results": {"notes": ["Every transition is moved up by 1.00 eV, which makes the least direct gap 2.49 eV, as in HSE06. The band gap in HSE06 is 1.73 eV, and without phonons nothing is absorbed between the two.", "The transition across r²SCAN+rVV10's least direct gap, at a point near k = (0.16, 1, 0), is forbidden or nearly so: its Kane energy 2|p|²/m is under 0.01 eV. The first transition at that point whose mean Kane energy is 1 eV or more lies 2.38 eV higher.", "Direct absorption that is under 1 per μm, but can still matter in a thick piece, begins at the least direct gap of 2.49 eV.", "Some polarisation reaches 1 per μm at 2.73 eV, but from 2.77 to 3.28 eV none does, and only at 4.73 eV do they all. By axis, it is first reached at 4.73 eV along a, 2.73 eV along b and 3.53 eV along c. In between, the strongest absorption falls back to 0.50 per μm, at 2.96 eV.", "Up to 9 eV, the mean ε₂, smoothed by 0.1 eV, has a peak of 6.7 at 6.3 eV.", "The mean index rises by 0.0710 from 656 to 486 nm, for an Abbe number of 15.8, which doesn't count, since the crystal absorbs at or near those wavelengths.", "Sunlight (AM1.5G) offers 21.6 mA/cm² above the band gap of 1.73 eV, of which a film 500 nm thick on a mirror, with no reflection at its front, absorbs 2.1 by direct transitions. With only the radiative loss of a perfect absorber with that gap, a film's efficiency would be 2.6%. With so indirect a gap a real film also absorbs with a phonon's help, as silicon does, and could be far more efficient.", "A weaker band lies below the main absorption, and the onset at 1 per μm may be either's.", "The remaining notes are on the crystal's structure and ground state.", "In our tests on compounds of Rh, Ir, Pd, Pt or Au with oxygen or a halogen, so narrow a gap in r²SCAN+rVV10 was typically 45 to 65% narrower than HSE06's, which may itself be too wide."]}, "run_times": {"this_property": ["HSE06 single point with band energies (7 atoms, 105 k-points, bands at 3 k-points): 15 s on 16 vCPUs (AMD EPYC).", "r²SCAN+rVV10 single point with independent-particle optics (7 atoms, 168 k-points, 84-point k-mesh for the optics, 79 bands, k·p interpolation between the k-points): 87 s on 4 vCPUs (Intel Xeon).", "r²SCAN+rVV10 single point with independent-particle optics (7 atoms, 168 k-points, 1 k-point for the optics, 17 empty bands): 44 s on 4 vCPUs (Intel Xeon).", "Together these used 13 vCPU-minutes."]}}